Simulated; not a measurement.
{"formula": "SrMgBr4", "space_group": "P2/m", "property": "orbital make-up of the electronic states", "method": {"name": "r²SCAN+rVV10, with Löwdin's projections of the states", "program": "our DFT code", "known_error": "In our tests on 61 crystals, our DFT code and VASP agreed within 0.05 eV on a centre and 1 point on a share nine times in ten, but another choice of orbitals often changes a share by 10 to 60% of itself, and typically moves a centre by 0.1 eV, or by 0.3 for an early metal's d and 0.7 for a metal's p."}, "notes": ["Our DFT code projects the states on free atoms' orbitals, made orthogonal by Löwdin's method, and our own script averages over energy, so counts and shares are approximate.", "A shell's centre is the mean energy of the middle 80% of its filled states, over all its element's atoms, and its marks are the means around their 10% and 90% points. Its count includes its share of the bonds, so a formally empty shell has one too.", "Energies are from the valence-band top, and states are counted down to −17 eV. A shell may have gaps between its marks, so its centre is a mean and needn't be a level. Weight in a distant band can pull a mark far out, and the centre too.", "The shares of the highest filled and the lowest empty state are means over any states that are degenerate with them. Those within 0.3 eV can differ, since a flatter band nearby can outweigh that state.", "The empty d shell of Sr is projected on for the shares, and not for the counts.", "The d shell of Sr is wide enough to take in part of the neighbours' states, so its weight in the filled states can be too high.", "These states are calculated without spin–orbit coupling, which would split Br 4p.", "The remaining notes are on the crystal's structure and ground state.", "The gap of a halide in r²SCAN+rVV10 is typically 25 to 35% too narrow, by our tests."], "caution": "Some of these results are doubtful; see the notes after them.", "structure": {"cell": {"a": 6.253, "b": 4.112, "c": 7.341, "beta": 91.52}, "sites": [["Sr", "1a", 0, 0, 0], ["Mg", "1f", 0, 0.5, 0.5], ["Br", "2m", 0.237, 0, 0.3636], ["Br", "2n", 0.2563, 0.5, 0.801]], "relaxed_in": "r²SCAN+rVV10", "starting_structure": "a calculated one from the Alexandria database"}, "values": {"filled_shells": {"Br 4p": {"electrons_per_atom": 5.7, "centre_eV": -1.39, "lower_mark_eV": -2.6, "upper_mark_eV": -0.5}}, "shares_within_0.3_eV_of_the_valence_band_top_percent": {"Br 4p": 98, "Sr 4d": 1, "the rest": 1}, "shares_within_0.3_eV_of_the_conduction_band_bottom_percent": {"Sr 4d": 25, "Br 4p": 7, "the rest": 68}, "shares_of_the_highest_filled_state_percent": {"Br 4p": 99, "the rest": 1}, "shares_of_the_lowest_empty_state_percent": {"Sr 4d": 21, "Br 4p": 5, "the rest": 74}}, "ground_state": {"method": "r²SCAN+rVV10", "program": "our DFT code", "energy_above_hull_meV_per_atom": 76, "magnetic_order": "none"}, "notes_on_the_results": {"notes": ["The rest of the states lies in shells that aren't named, such as most elements' outer s, or in no orbital, as between the atoms. At the conduction-band bottom it is so large that the named shells are a poor description. Most metals' empty p shells aren't projected on, so their neighbours' counts and shares take in part of that weight."]}, "run_times": {"this_property": ["Our DFT code, r²SCAN+rVV10 single point with density of states, 2 runs (6 atoms, 96 k-points, 1,008-point k-mesh for the density of states): 16 to 23 s each on 16 vCPUs (Intel Xeon).", "Of these, the runs added for the analysis of the shells (methods run: r²SCAN+rVV10) used 4.3 vCPU-minutes.", "Of these, the runs added for the analysis of the band edges (methods run: r²SCAN+rVV10) used 6.1 vCPU-minutes.", "A calculation may also rest on runs that weren't added for it."]}}